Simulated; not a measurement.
{"formula": "K7BaY2B15O30", "space_group": "R32", "property": "point defect", "of": {"defect": "interstitial H"}, "method": {"name": "r²SCAN supercell at one k-point, searched from several starting structures in PBEsol, corrected for its size, and set against HSE06's band edges", "program": "VASP 6.6.1, with our DFT code for the band edges and the permittivity, and pydefect 0.10.1 for the correction"}, "notes": ["Charges from +1 to −1 were calculated, in a supercell of 110 atoms whose images lie 13.0 Å apart. There, at one mean-value k-point, away from Γ, VASP relaxed eleven defect structures with PBEsol, and then, with r²SCAN, the best at each charge that the defect held. A relaxation stops, often at its first step in the second functional, once it is predicted to gain under 4 meV more in the first or 8 meV in the second, and that gain is counted. One that runs out of steps may have up to 50 meV left. The size correction (after Kumagai and Oba) uses a static permittivity of 6.3 to 7.7 by axis.", "Only its likeliest places were calculated, so a lower one may have been missed. Only the nearest neighbours are listed, so longer bonds may be left out.", "The remaining notes are on the crystal's structure and ground state.", "The gap in r²SCAN is typically 20 to 30% too narrow, by our tests."], "caution": "Some of these results are doubtful; see the notes after them.", "values": {"stable_charges": null, "transition_levels": null, "formation_energy_with_fermi_level_at_valence_band_top_eV": null, "formation_energy_with_fermi_level_in_mid_gap_eV": null}, "structure": {"cell": {"a": 13.005, "c": 15.849}, "sites": [["K", "3a", 0, 0, 0], ["K", "9d", 0.4888, 0, 0], ["K", "9e", 0.4656, 0, 0.5], ["Ba", "3b", 0, 0, 0.5], ["Y", "6c", 0, 0, 0.2685], ["B", "9d", 0.7484, 0, 0], ["B", "18f", 0.0795, 0.544, 0.2874], ["B", "18f", 0.1006, 0.8711, 0.1297], ["O", "18f", 0.005, 0.8167, 0.0756], ["O", "18f", 0.0082, 0.4746, 0.2203], ["O", "18f", 0.0364, 0.5974, 0.3406], ["O", "18f", 0.0367, 0.1455, 0.6314], ["O", "18f", 0.0639, 0.1671, 0.1955]], "relaxed_in": "r²SCAN", "starting_structure": "a measured one from the Crystallography Open Database"}, "ground_state": {"method": "r²SCAN", "program": "our DFT code", "energy_above_hull_meV_per_atom": 4, "magnetic_order": "none"}, "notes_on_the_results": {"notes": ["The band edges are HSE06's, by our DFT code, 6.2 eV apart. Aligned by the mean electrostatic potential, HSE06's valence-band top lies 0.85 eV below r²SCAN's, and its conduction-band bottom 0.33 eV above r²SCAN's, whose gap is 5.00 eV with the supercell's settings. Unless it is said below, a deep level stays put while those edges move, so its depth changes by that edge's shift.", "The defect's levels aren't settled, since at a charge of 0 a run didn't finish or didn't settle.", "The study goes on without counting those runs of the defect, so none of the numbers below is settled. As the Fermi level rises through the gap, the defect's charge goes from +1 to −1. (+1/−1) lies 3.93 eV above the valence-band top and 2.25 eV below the conduction-band bottom. It takes more than one electron at once (negative U), and there the charge 0 lies 1.23 eV higher. A missing state could only deepen the donor and acceptor levels.", "At a charge of +1, it has 1 O at 1.00 Å. At a charge of −1, it has 1 B at 1.33 Å.", "Formation energy, not settled: 0.89 eV with the Fermi level in mid-gap (−2.20 eV at the valence-band top and −0.52 eV at the conduction-band bottom), under the conditions of growth that favour the defect most, with a chemical potential, counted from the element at 0 K, of −0.71 eV for H, in equilibrium with H₂ gas at 1000 K and 1 bar. Steam and other gaseous compounds are counted only as solids at 0 K, so in a crystal that hydrogen reduces easily the true energy is higher. Where the energy is below zero, the defect would form until it had moved the Fermi level. From H₂ gas at 1000 K and 1 bar, whatever else that would form, H⁺ costs −2.20 eV with the Fermi level at the valence-band top.", "At a charge of 0 at least one starting structure didn't settle, or rearranged the whole cell, and is left out."], "on_the_method": {"known_error": "This sort of defect wasn't checked systematically, but donors' levels deeper than 0.1 eV were 0.4 eV from measured ones on average, and anion vacancies' 0.6 eV; formation energies were 0.5 eV off for Schottky and Frenkel pairs, nearly all in halides, and a like calculation of neutral oxygen vacancies was 0.8 eV off."}}, "run_times": {"this_property": ["Our DFT code, r²SCAN single point (55 atoms, 3×3×3 k-mesh): 13 s on 16 vCPUs (Intel Xeon).", "Our DFT code, HSE06 single point (55 atoms, 2×2×2 k-mesh): 1.7 min on 16 vCPUs (AMD EPYC).", "Our DFT code, r²SCAN single point with band energies (55 atoms, 32 k-points, bands at 4 k-points): 26 s on 16 vCPUs (Intel Xeon).", "Our DFT code, r²SCAN DFPT Γ-point phonons, permittivity and Born charges with their ground state (55 atoms, 3×3×3 k-mesh, further k-points of its own for the field's response): 8.7 min on 16 vCPUs (Intel Xeon).", "pydefect, finite-size charge corrections, 11 runs: 1 to 3 s each on 4 vCPUs, summing to 22 s.", "Its runs, timed or not, include those on the perfect crystal, and any on an element, but not those behind its hull of competing phases."]}}